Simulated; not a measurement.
{"material": "perovskite BaZrO₃ with 1 Nb for Zr and 1 N for O in 8 formula units, in the lowest arrangement found, stress-free", "wanted": "its permittivity, soft modes and gap, as a capacitor's dielectric", "series": ["perovskite BaMO₃ with 1 Nb for M and 1 N for O in 8 formula units, in the lowest arrangement found, stress-free: M changes", "perovskite BaZrO₃ with 1 M for Zr and 1 N for O in 8 formula units, in the lowest arrangement found, stress-free: M changes", "perovskite AZrO₃ with 1 Nb for Zr and 1 N for O in 8 formula units, in the lowest arrangement found, stress-free: A changes"], "method": "Plane-wave PAW DFT in VASP 6.6.1 (a patched build, r10 and r13), at 0 K and without spin, in a neutral periodic cell, Ba₈Zr₇NbO₂₃N. It has a cutoff of 600 eV, mostly the GW potentials, a correction for Pulay stress, and 8 k-points, moved a quarter of a step off Γ. The learned potential PET-MAD relaxed all 3 distinct arrangements of the added and missing atoms. It then searched for distortions from 40 shaken starts, and PBEsol relaxed its lowest minimum. Each functional relaxed the atoms and the lattice itself, and went on downhill wherever a vibration at Γ was unstable, alone or with a strain, whose stiffness was taken from the learned potential. So only distortions with this cell's period were tried. Force constants are by central differences: along all 117 directions in PBEsol, and along the soft and polar ones (22 in r²SCAN+rVV10 and 25 in the LDA) in the others, with PBEsol's between the rest. Optical permittivities and Born charges are by perturbation theory, which VASP doesn't have for meta-GGAs. So each permittivity that is labelled r²SCAN+rVV10 has that functional's structure and forces, but PBEsol's optical part and Born charges on that structure. For fields of 1 MV/cm, the atoms are relaxed at fixed strain under the field's forces on their zero-field Born charges, with the symmetry that the field leaves. Gaps are on a finer mesh through Γ. A hybrid's is for the r²SCAN+rVV10 structure, as PBEsol's gap there plus the hybrid's change from it on a coarse mesh. The dielectric-dependent hybrid is PBE0 with its share of exact exchange set to 1 over PBEsol's mean optical permittivity there. In the LDA the force constants and the relaxations in a field have a real-space grid twice as fine as the structure's, since the force on Zr is sensitive to it.", "definitions": "Permittivities are relative and at fixed strain, for one domain with classical ions at 0 K, and have no part from moving walls, hopping defects or carriers. a, b and c are the conventional axes of the ideal perovskite structure, as this cell deforms them. Where it shears them, values along a, b and c are along the three perpendicular directions that lie nearest to them. A mean is a third of the trace. A numerical range is for every force constant being 0.1 eV/Å² stiffer or softer, and a permittivity is given as over a value where a direction that carries a dipole is too flat to resolve. The permittivity between two fields is the change in electric displacement over the change in field, each applied to the relaxed cell. An axis's soft mode is the lowest transverse vibration that gives at least a tenth of the ions' permittivity along it, or else the one that gives most. Where several give about a tenth, a slight change in the forces can change which that is. A negative frequency is an imaginary one. A polar distortion is one that allows a polarisation which the ions on their ideal sites wouldn't, and may be only a dopant's off-centring. Shifts are from the nearest ideal sites, less the anions' mean shift. Their polarisation has no part from the electrons, and includes that of the atoms that move around a dopant or vacancy, which isn't ferroelectricity. Space groups hold within 0.012 Å, and coordinations are Hoppe's effective ones. A cell's framework is the bonds of the cations on Zr's sites, up to 1.3 times each one's mean length. The cell counts as its phase while it keeps most of the ideal framework's bonds, gains few others, and keeps roughly its shape, so it may be tilted, distorted, or rebuilt around a dopant.", "known_errors": ["Against measurements, where the first method is judged by marks that were set beforehand. In these checks alone, a cell with any polar distortion counts as having a 1/ε of 0, since none of the measured crystals is ferroelectric.", "1/ε of zirconates, hafnates, scandates and like perovskites at room temperature, in r²SCAN+rVV10, PBEsol and the LDA: 22 values are off by a mean 10%, 13% and 11%, or with signs −2.5%, −8% and −2.3% (mark 20%). That passes.", "1/ε between undoped oxides or their axes, in r²SCAN+rVV10, PBEsol and the LDA: 20 changes are off by 23%, 24% and 26% of their mean size (mark 50%); the sign is right in 20, 20 and 20 of 20 (mark 80%). That passes. Scored again afterwards, with each polar cell's own permittivity: 20 changes are off by 24%, 26% and 26% of their mean size; the sign is right in 20, 19 and 20 of 20.", "1/ε with doping or alloying, in rutile, perovskites and MgO, where Al in rutile has only a sign, in r²SCAN+rVV10, PBEsol and the LDA: 7 changes are off by 132%, 122% and 136% of their mean size (mark 50%); the sign is right in 8, 5 and 7 of 10 (mark 80%). That misses. Scored again afterwards, with each polar cell's own permittivity: 7 changes are off by 62%, 72% and 63% of their mean size; the sign is right in 8, 6 and 7 of 10.", "The permittivity in a field has no check against measurements for such oxides.", "Undoped oxides' soft modes at room temperature, in r²SCAN+rVV10, PBEsol and the LDA: 11 values are off by a mean 17%, 27% and 15%, or with signs −14%, −27% and −9% (mark 15%). That misses.", "Undoped oxides' lattice constants at room temperature, in r²SCAN+rVV10, PBEsol and the LDA: 12 values are off by a mean 0.2%, 0.3% and 1.2%, or with signs −0.2%, −0.3% and −1.2% (mark 0.5%). That passes.", "Undoped oxides' optical permittivity, which for the first method is PBEsol's on its structure, in r²SCAN+rVV10, PBEsol and the LDA: 7 values are off by a mean 15%, 16% and 15%, or with signs 15%, 16% and 15% (mark 10%). That misses.", "Undoped oxides' gaps, mostly optical ones, in HSE06, the dielectric-dependent hybrid, r²SCAN+rVV10, PBEsol and the LDA: 18 values are off by a mean 8%, 6%, 29%, 42% and 40%, or with signs −2.6%, 3.0%, −29%, −42% and −40% (mark 10%); 11 changes are off by 38%, 20%, 38%, 48% and 43% of their mean size (mark 50%); the sign is right in 10, 11, 10, 9 and 10 of 11 (mark 80%). That passes.", "A ferroelectric cell's permittivity is that of one frozen domain. So a dopant or strain that makes it more polar can lower it here, and yet raise it at room temperature, by bringing the Curie point nearer. No such permittivity has a check against measurements.", "A finer k-mesh moved a soft mode's force constant by up to 0.1 eV/Å² in rutile, anatase and SrTiO₃, which is about 3% of a permittivity of 100, and 30% of one of 1,000. Equivalent axes can differ by as much. Four cases were repeated whole on finer meshes, which moved their gaps by under 1%.", "In the first 63 repeats in Quantum ESPRESSO, with other potentials, PBEsol's 1/ε differed by a median 3%. Soft crystals differed more: KTaO₃'s permittivity was about 330 here and 2,500 there, and BaO's 109 and 75.", "A doped cell is one arrangement, and not an average over them. So the arrangement, and the cell's shape, can decide the sign of a change, and of a trend with the share.", "The learned potential slightly favours polar forms. Of the first 135 cells that were searched again from another seed, two ended lower, by 1 and 4 meV per formula unit. "], "doubts": ["Some of these results are doubtful; see the notes after them."], "static_permittivity_along_a_b_c": {"r²SCAN+rVV10": [58.3, 45.6, 58.3], "PBEsol": [70.5, 49.7, 70.5], "LDA": [60.2, 44.7, 60.2]}, "mean_static_permittivity": {"r²SCAN+rVV10": 54.1, "PBEsol": 63.6, "LDA": 55.0}, "optical_permittivity_along_a_b_c": {"PBEsol on the r²SCAN+rVV10 structure": [5.1, 5.21, 5.1], "PBEsol": [5.1, 5.25, 5.1], "LDA": [5.09, 5.28, 5.09]}, "along c (the most polarisable axis in PBEsol)": {"static_permittivity's_numerical_range": {"r²SCAN+rVV10": [55.8, 63.5], "PBEsol": [66.4, "no upper bound"], "LDA": [57.3, 67.3]}, "permittivity_between_fields_of_±1_MV_per_cm": {"r²SCAN+rVV10": 57.1, "PBEsol": 67.6, "LDA": 58.7}, "polarisation_gained_in_each_field_uC_per_cm2": {"r²SCAN+rVV10": [4.97, 4.97], "PBEsol": [5.89, 5.89], "LDA": [5.11, 5.11]}, "energy_stored_in_each_field_J_per_cm3": {"r²SCAN+rVV10": [2.46, 2.46], "PBEsol": [2.92, 2.92], "LDA": [2.53, 2.53]}}, "soft_mode_along_a_b_c_per_cm": {"r²SCAN+rVV10": [112, 117, 112], "PBEsol": [100, 117, 100], "LDA": [110, 113, 110]}, "its_share_of_the_ions'_permittivity": {"r²SCAN+rVV10": [0.44, 0.46, 0.44], "PBEsol": [0.26, 0.34, 0.26], "LDA": [0.35, 0.11, 0.35]}, "the_cell's_lowest_and_highest_optical_vibration_per_cm": {"PBEsol": [41, 868]}, "gap_eV": {"r²SCAN+rVV10": 2.83, "PBEsol": 2.34, "LDA": 2.27, "HSE06": 3.81, "dielectric-dependent hybrid": 4.1}, "dielectric-dependent_hybrid's_share_of_exact_exchange": 0.195, "space_group": {"r²SCAN+rVV10": "P4, whose arrangement is itself polar", "PBEsol": "P4, whose arrangement is itself polar", "LDA": "P4, whose arrangement is itself polar"}, "a_b_c_A": {"r²SCAN+rVV10": [4.178, 4.202, 4.178], "PBEsol": [4.157, 4.197, 4.157], "LDA": [4.123, 4.167, 4.123]}, "angles_deg": {"r²SCAN+rVV10": [90.0, 90.0, 90.0], "PBEsol": [90.0, 90.0, 90.0], "LDA": [90.0, 90.0, 90.0]}, "volume_per_formula_unit_A3": {"r²SCAN+rVV10": 73.36, "PBEsol": 72.5, "LDA": 70.84}, "mean_polar_shift_of_Zr_along_a_b_c_A": {"r²SCAN+rVV10": [0.0, 0.027, 0.0], "PBEsol": [0.0, 0.026, 0.0], "LDA": [0.0, 0.022, 0.0]}, "polarisation_of_the_ions'_shifts_by_formal_charges_uC_per_cm2": {"r²SCAN+rVV10": 6.2, "PBEsol": 6.0, "LDA": 5.3}, "mean_angle_at_the_anions_that_join_octahedra_deg": {"r²SCAN+rVV10": 177.2, "PBEsol": 173.2, "LDA": 172.2}, "what_explains_them_in_r²SCAN+rVV10": {"by_element": {"Ba": {"mean_bond_A": 2.957, "shortest_bond_A": 2.876, "coordination": 11.9, "largest_shift_A": 0.05, "mean_PBEsol_born_charge_along_a_b_c_e": [2.76, 2.73, 2.76]}, "Zr": {"mean_bond_A": 2.098, "shortest_bond_A": 2.05, "coordination": 6.0, "largest_shift_A": 0.06, "mean_PBEsol_born_charge_along_a_b_c_e": [6.21, 6.2, 6.21]}, "Nb": {"mean_bond_A": 2.011, "shortest_bond_A": 1.846, "coordination": 5.3, "largest_shift_A": 0.17, "mean_PBEsol_born_charge_along_a_b_c_e": [6.49, 6.55, 6.49]}, "O": {"largest_shift_A": 0.07, "mean_PBEsol_born_charge_along_a_b_c_e": [-3.04, -2.88, -3.04]}, "N": {"largest_shift_A": 0.09, "mean_PBEsol_born_charge_along_a_b_c_e": [-2.11, -5.61, -2.11]}}, "framework's_bonds": {"ideal": 48, "lost": 0, "new": 0}, "valence_edge": {"over_the_mean_potential_at_the_oxygen_cores_eV": 122.19, "elements'_shares": {"O": 0.45, "N": 0.39, "Nb": 0.12}}, "conduction_edge": {"over_the_mean_potential_at_the_oxygen_cores_eV": 125.01, "elements'_shares": {"Nb": 0.46, "Zr": 0.44, "O": 0.06}}}, "changes": {"from": "perovskite BaZrO₃, stress-free", "1000 over the mean static permittivity": {"r²SCAN+rVV10": -2.1, "PBEsol": -2.3, "LDA": -2.3, "methods_agree_on_the_sign": "yes"}, "the permittivity between fields of ±1 MV/cm along the most polarisable axis": {"r²SCAN+rVV10": 8.7, "PBEsol": 11.4, "LDA": 8.9, "methods_agree_on_the_sign": "yes"}, "the gap, in eV": {"r²SCAN+rVV10": -0.91, "PBEsol": -0.91, "LDA": -1.01, "HSE06": -0.94, "dielectric-dependent hybrid": -0.97, "methods_agree_on_the_sign": "yes"}}, "r²SCAN+rVV10_structure": {"cell_A": [[8.356, 0.0, 0.0], [0.0, 8.405, 0.0], [0.0, 0.0, 8.356]], "fractional_positions": {"Ba": "0.9994 0.0027 0.0005; 0.9995 0.0027 0.4994; 0.0031 0.5022 0.9971; 0.0029 0.5022 0.5031; 0.5005 0.0027 0.0006; 0.5006 0.0027 0.4995; 0.4971 0.5022 0.9969; 0.4969 0.5022 0.5029", "Zr": "0.2500 0.2506 0.2500; 0.2500 0.2554 0.7500; 0.2500 0.7499 0.2500; 0.7500 0.2522 0.2500; 0.7500 0.2506 0.7500; 0.7500 0.7504 0.2500; 0.7500 0.7499 0.7500", "Nb": "0.2500 0.7678 0.7500", "O": "0.2422 0.2487 0.0004; 0.0002 0.2492 0.2578; 0.2500 0.9984 0.2500; 0.2578 0.2487 0.4996; 0.9996 0.2487 0.7422; 0.2538 0.7442 0.9948; 0.0009 0.7502 0.2459; 0.2500 0.5002 0.2500; 0.2462 0.7442 0.5052; 0.0052 0.7442 0.7538; 0.2500 0.4993 0.7500; 0.7578 0.2492 0.9998; 0.4998 0.2492 0.2422; 0.7500 0.0000 0.2500; 0.7422 0.2492 0.5002; 0.5004 0.2487 0.7578; 0.7500 0.9984 0.7500; 0.7459 0.7502 0.9991; 0.4991 0.7502 0.2541; 0.7500 0.5009 0.2500; 0.7541 0.7502 0.5009; 0.4948 0.7442 0.7462; 0.7500 0.5002 0.7500", "N": "0.2500 0.9874 0.7500"}}, "notes_on_the_results": {"doubts": ["In PBEsol a vibration that carries a dipole is so soft that the static permittivity along c (the most polarisable axis in PBEsol) is uncertain by more than 20%."]}, "run_times": ["a search with the learned potential PET-MAD (40 atoms): 311 s on 16 vCPUs (AMD EPYC).", "PBEsol relaxation in VASP, 2 runs (40 atoms): 569 to 581 s each on 32 vCPUs (AMD EPYC, Intel Xeon).", "PBEsol forces on displaced atoms in VASP, 4 runs (40 atoms): 1,896 to 2,130 s each on 32 vCPUs (AMD EPYC).", "r²SCAN+rVV10 relaxation in VASP, 3 runs (40 atoms): 576 to 2,490 s each on 32 vCPUs (AMD EPYC, Intel Xeon).", "PBEsol permittivity and Born charges by perturbation theory in VASP, 2 runs (40 atoms): 1,548 to 2,335 s each on 32 vCPUs (AMD EPYC, Intel Xeon).", "r²SCAN+rVV10 forces on displaced atoms in VASP, 4 runs (40 atoms): 1,049 to 1,737 s each on 32 vCPUs (AMD EPYC, Intel Xeon).", "LDA relaxation in VASP (40 atoms): 548 s on 32 vCPUs (AMD EPYC).", "LDA forces on displaced atoms in VASP, 4 runs (40 atoms): 317 to 3,603 s each on 32 vCPUs (AMD EPYC, Intel Xeon).", "r²SCAN+rVV10 relaxation under constant forces in VASP, 2 runs (40 atoms): 1,894 to 2,362 s each on 32 vCPUs (AMD EPYC).", "r²SCAN+rVV10 levels on a fine mesh in VASP (40 atoms): 1,199 s on 32 vCPUs (AMD EPYC).", "PBEsol relaxation under constant forces in VASP (40 atoms): 1,016 s on 32 vCPUs (AMD EPYC).", "PBEsol levels on a fine mesh in VASP, 2 runs (40 atoms): 557 to 792 s each on 32 vCPUs (AMD EPYC).", "LDA permittivity and Born charges by perturbation theory in VASP (40 atoms): 3,107 s on 32 vCPUs (AMD EPYC).", "LDA relaxation under constant forces in VASP (40 atoms): 953 s on 32 vCPUs (Intel Xeon).", "LDA levels on a fine mesh in VASP (40 atoms): 608 s on 32 vCPUs (AMD EPYC).", "HSE06 single point in VASP (40 atoms): 1,586 s on 32 vCPUs (AMD EPYC).", "dielectric-dependent hybrid single point in VASP (40 atoms): 1,247 s on 32 vCPUs (AMD EPYC)."]}